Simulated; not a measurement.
{"formula": "Ni2RhGa3", "space_group": "P4/mmm", "property": "optical response and colour of a metal", "method": {"name": "r²SCAN", "program": "dft", "known_error": "In our tests on 21 metals, its reflectance near 633 nm missed the measured one by 4 percentage points in the median, but by 19 to 28 in copper, TiN and AuAl₂, and in an earlier test by 38 in VN."}, "notes": ["The spectrum is that of independent particles, without local fields or spin–orbit coupling. The free electrons' damping isn't calculated, but taken as 0.1 eV. The transitions between bands are smeared by 0.1 eV, and their lifetimes, which would smooth peaks and dips, are left out.", "A reflectance is a flat surface's at normal incidence, and the colour is that of its mirror reflection in daylight. They and ε are means over polarisations. The film is free-standing and has that mean ε, and the sunlight is AM1.5G. The sphere is far smaller than the wavelength, and a value for a range is a mean over photon energy.", "The lowest plasmon is taken as the first energy at which ε₁ rises through zero with an ε₂ under 2, or under 5 if that zero is sharp. The strongest peak of energy loss can lie far higher. Over 8 eV ε₁ often grazes zero, so the plasmon can be many eV wide, and another zero could have counted. Its energy hasn't been tested against measurement."], "structure": {"cell": {"a": 2.921, "c": 8.774}, "sites": [["Ni", "2g", 0, 0, 0.3378], ["Rh", "1a", 0, 0, 0], ["Ga", "1d", 0.5, 0.5, 0.5], ["Ga", "2h", 0.5, 0.5, 0.1791]], "relaxed_in": "r²SCAN", "starting_structure": "a calculated one from the Alexandria database"}, "values": {"unscreened_plasma_energy_of_free_electrons_eV": 5.59, "least_unscreened_plasma_energy_over_polarisations_eV": 5.05, "polarisation_of_plasmon_and_onset": "across c", "lowest_plasmon_eV": 18.56, "interband_onset_eV": null, "reflectance_percent": {"450 nm": 42, "550 nm": 47, "633 nm": 47, "650 nm": 47}, "permittivity_at_633_nm": {"ε1": -0.44, "ε2": 12}, "interband_ε2": {"0.5 eV": 49, "0.75 eV": 36, "1 eV": 26, "1.25 eV": 20, "1.5 eV": 11, "2 eV": 12, "3 eV": 11, "5 eV": 9.8}, "plasmonic_quality_−ε1/ε2_at_633_nm": 0.03, "colour_CIELAB": {"L*": 73, "a*": -1, "b*": 4, "C*": 4}, "sunlight_absorbed_by_an_opaque_piece_percent": 41, "daylight_through_a_10_nm_film_percent": 34, "width_of_hyperbolic_range_eV": 0.0, "absorption_of_a_small_sphere_in_water_um2_per_um3": {"400 to 700 nm": 20, "700 to 1350 nm": 7.4}, "mean_interband_ε2_from_800_to_2500_nm": 27}, "ground_state": {"method": "r²SCAN", "program": "dft", "energy_above_hull_meV_per_atom": 41, "magnetic_order": "none"}, "notes_on_the_results": {"notes": ["The free electrons' plasma energy is 5.59 eV (5.8 across c and 5.1 along c). The plasmon is given for light polarised across c, where the crystal conducts best. That polarisation's ε₁ first rises through zero at 1.88 eV, but with an ε₂ of 13 that is too damped to count as a plasmon. The lowest zero that is sharp, or has little loss, is the plasmon at 18.56 eV.", "Up to 8 eV, the mean ε₂ of the transitions between bands has a local peak of 13 at 6.4 eV. For light polarised across c, the ε₂ of the transitions between bands is already over 1 at 0.3 eV, the lowest energy that is looked at, so no onset is given. A clear window, in which it stays under 1 just above the plasmon, is looked for only where the plasmon lies under 5 eV.", "At 633 nm, by axis, ε is 0.23 + 14i across c and −1.8 + 10i along c.", "Between 0.5 and 5 eV, a small sphere of it in water absorbs with its most prominent peak at 3.32 eV, where its cross-section for each volume is 34 μm² per μm³ and ε is 1.0 + 7.6i for the polarisation that absorbs most. The sphere's plasmon needs ε₁ near −3.5 and a small ε₂.", "From 2.19 eV to 2.56 eV, ε₁ is negative for one polarisation and positive for another, and that is the widest of several such stretches. But to count as hyperbolic it has to be larger in size than ε₂ in both, and no such range is 0.05 eV wide. Within that stretch it comes nearest at 2.33 eV, where ε is −1.1 + 13i across c and 0.91 + 10i along c."]}, "run_times": {"this_property": ["r²SCAN single point with independent-particle optics (6 atoms, 768 k-points, 192-point k-mesh for the optics, 87 bands, k·p interpolation between the k-points): 46 s on 4 vCPUs (AMD EPYC)."]}}